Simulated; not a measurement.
{"formula": "Sr2ScNbO6", "space_group": "C2/m", "property": "Seebeck coefficient against doping and temperature", "of": {"carriers": "electrons"}, "method": {"name": "Boltzmann equation at a constant relaxation time, on HSE06's bands with spin–orbit coupling, as our own script fitted them to its levels and r²SCAN's", "program": "The DFT code and BoltzTraP2 26.3.1", "known_error": "In our only tests with gaps over 1 eV in r²SCAN, on three oxides and TiCoSb, whose gaps reach 2.2 eV, it fell short of all 14 measured coefficients, typically by a third."}, "notes": ["BoltzTraP2 interpolated the bands from 481 k-points that symmetry leaves distinct, and misses further points near the edges by about 1 meV.", "Each mass is that of one parabolic band with as many electrons and the same conductivity or Seebeck coefficient.", "The values without an axis are for grains of all orientations side by side. In so low a symmetry the axes are the conductivity's principal ones, which are found anew at each doping and temperature.", "While one sign of carrier conducts, the coefficient depends on how the relaxation time changes with energy, and not on its length. The second set of values has scattering in proportion to the density of states, which in doped crystals missed measurements by more, nearly always falling short, and sometimes had the wrong sign.", "Doping only moves the Fermi level in the static crystal's bands, which is crude at 10²¹ per cm³. Phonon drag and polarons are left out, and whether the crystal can be so doped or so heated isn't calculated.", "The remaining notes are on the crystal's structure and ground state.", "In a wide-gap oxide of Ti, V, Nb, Ta, Mo or W, the gap in r²SCAN is typically 0 to 15% below the measured edge of absorption, by our tests."], "values": {"net_doping_per_cm3": [1e+18, 1e+19, 1e+20, 1e+21], "seebeck_coefficient_microvolt_per_K": {"300 K": [-543, -348, -179, -87], "600 K": [-686, -489, -300, -142], "900 K": [-754, -556, -361, -179]}, "seebeck_coefficient_with_scattering_by_density_of_states_microvolt_per_K": {"300 K": [-457, -263, -94, -43], "600 K": [-575, -378, -193, -85], "900 K": [-657, -459, -268, -124]}, "seebeck_coefficient_by_axis_microvolt_per_K": {"best conducting": {"300 K": [-537, -342, -170, -74], "600 K": [-668, -470, -281, -128], "900 K": [-737, -539, -344, -167]}, "second": {"300 K": [-541, -346, -175, -78], "600 K": [-674, -477, -288, -132], "900 K": [-742, -544, -349, -170]}, "third": {"300 K": [-624, -435, -302, -135], "600 K": [-799, -601, -402, -186], "900 K": [-822, -624, -424, -214]}}, "conductivity_over_relaxation_time_1e18_per_ohm_m_s": {"300 K": [0.036, 0.36, 3.5, 31], "600 K": [0.033, 0.33, 3.2, 31], "900 K": [0.031, 0.31, 3.1, 29]}, "conductivity_over_relaxation_time_by_axis_1e18_per_ohm_m_s": {"best conducting": {"300 K": [0.056, 0.56, 5.3, 40], "600 K": [0.046, 0.46, 4.5, 37], "900 K": [0.04, 0.4, 3.9, 35]}, "second": {"300 K": [0.047, 0.47, 4.5, 36], "600 K": [0.041, 0.41, 4.0, 35], "900 K": [0.036, 0.36, 3.6, 33]}, "third": {"300 K": [0.0048, 0.048, 0.56, 18], "600 K": [0.012, 0.12, 1.3, 20], "900 K": [0.017, 0.17, 1.7, 21]}}, "fermi_level_above_the_conduction_band_bottom_eV": {"300 K": [-0.09, -0.03, 0.05, 0.18], "600 K": [-0.26, -0.14, -0.01, 0.16], "900 K": [-0.45, -0.27, -0.09, 0.13]}, "conductivity_mass_in_electron_masses": {"300 K": [0.78, 0.79, 0.81, 0.9], "600 K": [0.86, 0.86, 0.87, 0.92], "900 K": [0.91, 0.91, 0.92, 0.96]}, "seebeck_mass_in_electron_masses": {"300 K": [1.5, 1.5, 1.7, 3.1], "600 K": [2.2, 2.2, 2.4, 2.8], "900 K": [2.5, 2.5, 2.6, 2.7]}, "highest_power_factor_over_relaxation_time_1e10_W_per_m_K2_s": {"300 K": 24, "600 K": 62, "900 K": 95}, "doping_at_that_power_factor_per_cm3": {"300 K": 1e+21, "600 K": 1e+21, "900 K": 1e+21}, "seebeck_coefficient_at_that_power_factor_microvolt_per_K": {"300 K": -87, "600 K": -142, "900 K": -179}, "with_a_coefficient_of_at_least_100_microvolt_per_K": {"highest_power_factor_over_relaxation_time_1e10_W_per_m_K2_s": {"300 K": 22}, "doping_at_that_power_factor_per_cm3": {"300 K": 7e+20}, "seebeck_coefficient_at_that_power_factor_microvolt_per_K": {"300 K": -100}}, "gap_of_these_bands_eV": 4.5}, "structure": {"cell": {"a": 9.852, "b": 5.699, "c": 5.731, "beta": 125.46}, "sites": [["Sr", "4i", 0.2498, 0, 0.7438], ["Sc", "2a", 0, 0, 0], ["Nb", "2d", 0, 0.5, 0.5], ["O", "4i", 0.2569, 0, 0.1907], ["O", "8j", 0.0355, 0.2555, 0.2926]], "relaxed_in": "r²SCAN", "starting_structure": "a calculated one from the Open Quantum Materials Database"}, "ground_state": {"method": "r²SCAN", "program": "dft", "energy_above_hull_meV_per_atom": 0, "magnetic_order": "none"}, "notes_on_the_results": {"notes": ["The bands are r²SCAN's, corrected by a fit to HSE06's own levels at 58 k-points. Near the edges the fit misses a point that is left out of it by about 3 meV, on average.", "The bands have a gap of 4.50 eV, against a gap of 3.47 eV in r²SCAN with spin–orbit coupling.", "Within 0.3 eV of their bottom, the conduction bands have minima at Γ (one valley), at Γ (one valley, 0.10 eV higher) and at Γ (one valley, 0.17 eV higher).", "The highest power factor is sought among the dopings of 10¹⁷ to 10²¹ per cm³ that give the coefficient the carriers' own sign, and leave the Fermi level within 0.5 eV of the gap. At 300, 600 and 900 K it is still rising at one of those limits. At 300 K its coefficient is under 100 μV/K in size, so the carriers' own conduction of heat would leave a poor thermoelectric."]}, "run_times": {"this_property": ["r²SCAN+SOC single point with band energies, 7 runs (10 atoms, 4×4×4 k-mesh): from 7 s (bands at 8 k-points) to 24 s (bands at 143 k-points) on 16 vCPUs (AMD EPYC), summing to 1.8 min.", "Gaussian-process model of a hybrid's correction to the bands, 3 runs: 3 s each on 4 vCPUs (AMD EPYC), summing to 9 s.", "HSE06+SOC single point with band energies, 2 runs (10 atoms, 3×3×3 k-mesh, light settings): 42 s (bands at 20 k-points) and 62 s (bands at 28 k-points) on 16 vCPUs (AMD EPYC).", "BoltzTraP2, band interpolation and Boltzmann transport (10 atoms, 12 bands, 481 irreducible k-points): 8 s on 4 vCPUs (AMD EPYC).", "BoltzTraP2, band interpolation and search for valleys (10 atoms, 12 bands, 481 irreducible k-points): 5 s on 4 vCPUs (AMD EPYC).", "Together these used 57 vCPU-minutes."]}}